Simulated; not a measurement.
{"formula": "Zr6MoZn", "space_group": "I4/mmm", "property": "Bader charges", "method": {"name": "r²SCAN, with Bader's analysis of the density", "program": "our DFT code", "known_error": "In our tests on over 100 crystals, our DFT code's and VASP's mean charges of an element differed by 0.01 e in the median, and by about 0.3 e at most, in perchlorates, where our DFT code's match a calculation with all the electrons."}, "notes": ["Sites are numbered by element in the order of the structure's list, and are given only where an element's atoms differ by 0.05 e or more.", "A Bader charge is not an oxidation state: in a salt it's usually smaller, and in an alloy it also counts how the atoms share the space.", "Our own script averages the atoms' charges, and gives any maximum of the density on a bond between two like atoms of a non-metal or metalloid to those atoms.", "Electrons between the atoms, as in an electride, count as an atom's unless the density has a maximum there."], "values": {"mean_charges_e": {"Zr": 0.43, "Mo": -1.49, "Zn": -1.08}, "charges_of_unlike_sites_e": {"Zr1": -0.03, "Zr2": 0.66}, "mean_basin_volumes_Å3": {"Zr": 20.3, "Mo": 25.0, "Zn": 19.7}}, "structure": {"cell": {"a": 4.658, "c": 15.372}, "sites": [["Zr", "4e", 0, 0, 0.2476], ["Zr", "8g", 0, 0.5, 0.1103], ["Mo", "2a", 0, 0, 0], ["Zn", "2b", 0, 0, 0.5]], "relaxed_in": "r²SCAN", "starting_structure": "a calculated one from the Alexandria database"}, "ground_state": {"method": "r²SCAN", "program": "our DFT code", "energy_above_hull_meV_per_atom": 38, "magnetic_order": "none"}, "run_times": {"this_property": ["Our DFT code, r²SCAN single point with Bader charges (8 atoms, 512 k-points): 39 s on 4 vCPUs (AMD EPYC)."]}}